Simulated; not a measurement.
{"formula": "TiSe2O5", "space_group": "C2/c", "property": "band gap", "method": {"name": "HSE06, without phonons or spin–orbit coupling, but for the values that name the coupling", "program": "dft", "known_error": "In our tests on 25 oxides of early transition metals to which it gave 2 to 4 eV, HSE06 missed the measured gap, mostly an edge of absorption, by 0.4 eV on average, and was usually too wide."}, "notes": ["HSE06's band edges were sought on its k-mesh, at points where the ground state's bands lie at or near their edges, and where its own levels pointed to a narrower gap. So a place that symmetry doesn't fix is usually taken from those bands, and is only rough.", "Coordinates of k are in the reciprocal axes of the conventional cell."], "structure": {"cell": {"a": 11.574, "b": 5.712, "c": 7.145, "beta": 110.08}, "sites": [["Ti", "4a", 0, 0, 0], ["Se", "8f", 0.1223, 0.4342, 0.3171], ["O", "4e", 0, 0.9068, 0.25], ["O", "8f", 0.1219, 0.2531, 0.5072], ["O", "8f", 0.1232, 0.2522, 0.1289]], "relaxed_in": "r²SCAN+U+rVV10 (U = 1.4 eV on Ti)", "starting_structure": "a calculated one from the Open Quantum Materials Database"}, "values": {"band_gap_eV": 2.79, "gap_type": "indirect", "valence_top_at": "near k = (0, 0.4, 0)", "conduction_bottom_at": "zone-boundary point k = (0.5, 0.5, −0.5)", "least_direct_gap_eV": 2.89, "least_direct_gap_at": "near k = (0, 0.4, 0)", "band_gap_with_spin_orbit_eV": 2.79}, "ground_state": {"method": "r²SCAN+U+rVV10", "program": "dft", "energy_above_hull_meV_per_atom": 69, "band_gap_eV": 2.08, "magnetic_order": "none"}, "notes_on_the_results": {"notes": ["Spin–orbit coupling doesn't change the gap in r²SCAN on this structure, and so is taken not to change HSE06's."]}, "run_times": {"this_property": ["HSE06 single point with band energies (16 atoms, 48 k-points, bands at 3 k-points): 25 s on 16 vCPUs (Intel Xeon).", "r²SCAN single point (16 atoms, 48 k-points): 16 s on 4 vCPUs (Intel Xeon).", "r²SCAN single point (16 atoms, 200 k-points): 5 s on 16 vCPUs (AMD EPYC).", "r²SCAN single point with band energies (16 atoms, 48 k-points, bands at 89 k-points): 6 s on 16 vCPUs (AMD EPYC).", "r²SCAN single point with band energies (16 atoms, 48 k-points, bands at 32 k-points): 18 s on 4 vCPUs (Intel Xeon).", "r²SCAN+SOC single point with band energies (16 atoms, 48 k-points, with a search for the band edges over many further k-points): 16 s on 16 vCPUs (Intel Xeon).", "Together these used 16 vCPU-minutes.", "Of these, the runs added for a hybrid functional (methods run: HSE06) used 6.7 vCPU-minutes.", "Of these, the runs added for a study of the band edges with spin–orbit coupling (methods run: r²SCAN, r²SCAN+SOC) used 9.5 vCPU-minutes.", "A calculation may also rest on runs that weren't added for it."]}}